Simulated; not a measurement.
{"formula": "BaSrTiO4", "space_group": "I4mm", "property": "refractive index and optical absorption", "method": {"name": "r²SCAN by independent particles, moved to HSE06's gap, without excitons, local fields, phonons or spin–orbit coupling", "program": "dft", "known_error": "In our tests on 54 crystals with direct gaps over 1.2 eV, it missed the refractive index measured below the gap by 3% on average, while Abbe numbers were about a quarter too high, and absorption near the edge was often only half the measured."}, "notes": ["The onsets share the error of HSE06's gap. In our tests on 25 oxides of early transition metals to which it gave 2 to 4 eV, HSE06 missed the measured gap, mostly an edge of absorption, by 0.4 eV on average, and was usually too wide.", "Coordinates of k are in the reciprocal axes of the conventional cell.", "The remaining notes are on the crystal's structure and ground state.", "The gap in r²SCAN is typically 20 to 30% too narrow, by our tests."], "caution": "Some of these results are doubtful; see the notes after them.", "structure": {"cell": {"a": 3.95, "c": 13}, "sites": [["Ba", "2a", 0, 0, 0], ["Sr", "2a", 0, 0, 0.2888], ["Ti", "2a", 0, 0, 0.6498], ["O", "2a", 0, 0, 0.4952], ["O", "2a", 0, 0, 0.8003], ["O", "4b", 0, 0.5, 0.1524]], "relaxed_in": "r²SCAN", "starting_structure": "a calculated one from the Alexandria database"}, "values": {"refractive_index_at_long_wavelengths": 2.08, "electronic_permittivity": 4.35, "refractive_index_at_589_nm": 2.15, "refractive_index_at_589_nm_by_polarisation": {"across c": 2.13, "along c": 2.18}, "birefringence_at_long_wavelengths": 0.045, "birefringence_at_589_nm": 0.047, "abbe_number": 24, "onset_of_direct_absorption_at_1_per_μm_eV": 4.39, "onset_above_band_gap_eV": 0.95, "onset_of_direct_absorption_at_10_per_μm_eV": 4.54, "direct_absorption_at_589_nm_per_μm": 0, "efficiency_of_an_ideal_solar_cell_0.5_μm_thick_by_direct_absorption_percent": 0.4}, "ground_state": {"method": "r²SCAN", "program": "dft", "energy_above_hull_meV_per_atom": 24, "magnetic_order": "none"}, "notes_on_the_results": {"notes": ["Every transition is moved up by 1.09 eV, which makes the least direct gap 3.59 eV, as in HSE06. The band gap in HSE06 is 3.44 eV, and without phonons nothing is absorbed between the two.", "The transition across r²SCAN's least direct gap, at the zone-boundary point k = (0, 0, 1), is weak: its Kane energy 2|p|²/m is 0.27 eV, as a mean over polarisations (0.40 across c and 0.00 along c). That is summed over the 2 transitions within about 0.03 eV of the lowest. The first transition at that point whose mean Kane energy is 1 eV or more lies 0.88 eV higher.", "Direct absorption that is under 1 per μm, but can still matter in a thick piece, begins at the least direct gap of 3.59 eV.", "Some polarisation reaches 1 per μm at 3.63 eV, but from 3.90 to 4.38 eV none does, and only at 4.50 eV do they all. By axis, it is first reached at 3.63 eV across c and 4.50 eV along c. In between, the strongest absorption falls back to 0.57 per μm, at 4.34 eV.", "Up to 11 eV, the mean ε₂, smoothed, has 5 peaks, of which the lowest in energy and the most prominent are 5.8 at 5.3 eV, 4.2 at 6.1 eV, 5.6 at 9.1 eV and 4.6 at 10.3 eV.", "A weaker band lies below the main absorption, and the onset at 1 per μm may be either's."]}, "run_times": {"this_property": ["HSE06 single point with band energies (7 atoms, 147 k-points, bands at 5 k-points): 24 s on 16 vCPUs (AMD EPYC).", "r²SCAN single point with independent-particle optics, 2 runs (7 atoms, 147 k-points): 9 s (1 k-point for the optics, 26 empty bands) and 60 s (38 empty bands) on 4 vCPUs (AMD EPYC).", "Together these used 11 vCPU-minutes."]}}